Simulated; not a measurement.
{"formula": "La2TiIr4P3", "space_group": "P-4m2", "property": "magnetic ground state among collinear orders", "method": {"name": "r²SCAN", "program": "dft", "known_error": "On metals with no moment on V to Ni or in an f shell in our tests, it told rightly whether a magnet has a net moment or is an antiferromagnet in 4 of 7, gave moments to 7 of 18 that have no magnetic order, and made weak magnets' moments several times too large. Its competing phases and elements may have used any of our builds. Put on one zero, their energies agreed within 0.13 meV per atom in nine of ten, but about one magnetic run in fifty ended in another state."}, "notes": ["The moments are spins alone, and a site's is that within a sphere whose radius is about 0.4 of its atom's shortest bond.", "The values with spin–orbit coupling rest on a further run, with no atom moved and the spins started along c. All the others leave it out."], "caution": "Some of these results are doubtful; see the notes after them.", "values": {"magnetic_order": "antiferromagnetic", "kind_of_order_is_decided_in_this_method": false, "net_moment_μB_per_formula_unit": 0.0, "site_moments_μB": {"Ti": [0.15, -0.15]}, "with_spin_orbit": {"sizes_of_spin_moments_μB": {"Ti": 0.0}}, "without_it_on_the_same_k_points": {"sizes_of_spin_moments_μB": {"Ti": 0.17}}, "list_of_orders": [{"order": "the ground state's order (spins opposed in half of the Ti–Ti pairs at 4.10 Å and all at 10.35 Å)", "energy_meV_per_magnetic_atom": -2.6}, {"order": "no moments", "energy_meV_per_magnetic_atom": 0}]}, "structure": {"cell": {"a": 4.097, "c": 10.35}, "sites": [["La", "2g", 0, 0.5, 0.2552], ["Ti", "1a", 0, 0, 0], ["Ir", "1c", 0.5, 0.5, 0.5], ["Ir", "1d", 0, 0, 0.5], ["Ir", "2g", 0, 0.5, 0.8628], ["P", "1b", 0.5, 0.5, 0], ["P", "2g", 0, 0.5, 0.6323]], "relaxed_in": "r²SCAN", "starting_structure": "a calculated one from the Alexandria database"}, "ground_state": {"method": "r²SCAN", "program": "dft", "energy_above_hull_meV_per_atom": 113}, "notes_on_the_results": {"notes": ["By their coarse meshes of k-points, the list's energies can be several meV off.", "The magnetic order is undecided, since the lowest states are too close to rank with confidence. The values are for one of them. Spins are opposed in half of the Ti–Ti pairs at 4.10 Å and in all at 5.79 Å. The spins form alternating (101) layers, 3.8 Å apart. Only some starts reach its moments, and DFT often gives such a metal moments that the real one lacks, so this one's may not be real.", "This is the lowest state found from eight collinear starts. The list's distances and energies, per Ti, are from rougher runs with fewer k-points, on the structure relaxed from parallel spins. With the full k-points, and relaxed only where that promised a gain, this state lies 2.1 meV per Ti below the state without moments. Relaxing this order promised next to no gain, so its structure is the one to which the parallel start relaxed.", "The moments vanish in a run with spin–orbit coupling, so the magnetic order that is given may exist only without it."]}}